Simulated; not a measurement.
{"formula": "BaPdAuSn2", "space_group": "P4/nmm", "property": "electric field gradients and quadrupole couplings", "method": {"name": "r²SCAN", "program": "our DFT code", "known_error": "These runs use's own PAW data, which differ from the ground state's."}, "notes": ["The gradients are for atoms at rest. Vzz is the tensor's principal value of largest size. A coupling is the size of eQVzz/h, for the isotope's tabulated quadrupole moment Q (Stone, IAEA, INDC(NDS)-0833, 2021). A site's number counts its element's sites in the structure's order.", "Spin–orbit coupling is left out, which can move the gradients at and beside Au and Sn. In our tests it moved some heavy elements' by next to nothing, and Bi's in Bi₂Se₃ by over half."], "caution": "Some of these results are doubtful; see the notes after them.", "values": {"sites": {"Ba": {"Vzz_1e21_V_per_m2": 1.57, "asymmetry": 0.0, "isotope": "137Ba", "quadrupole_coupling_size_MHz": 8.94, "highest_NQR_line_MHz": 4.47}, "Pd": {"Vzz_1e21_V_per_m2": 5.34, "asymmetry": 0.0, "isotope": "105Pd", "quadrupole_coupling_size_MHz": 85.3, "highest_NQR_line_MHz": 25.6}, "Au": {"Vzz_1e21_V_per_m2": -1.41, "asymmetry": 0.0, "Vzz_axis": "along c (towards a neighbouring Sn)", "isotope": "197Au", "quadrupole_coupling_size_MHz": 18.6, "highest_NQR_line_MHz": 9.3}, "Sn1": {"Vzz_1e21_V_per_m2": -15.0, "asymmetry": 0.0}, "Sn2": {"Vzz_1e21_V_per_m2": 1.92, "asymmetry": 0.0}}}, "structure": {"origin_choice": 2, "cell": {"a": 4.817, "c": 10.997}, "sites": [["Ba", "2c", 0.25, 0.25, 0.2434], ["Pd", "2a", 0.75, 0.25, 0], ["Au", "2c", 0.25, 0.25, 0.6383], ["Sn", "2b", 0.75, 0.25, 0.5], ["Sn", "2c", 0.25, 0.25, 0.8922]], "relaxed_in": "r²SCAN", "starting_structure": "a calculated one from the Open Quantum Materials Database"}, "ground_state": {"method": "r²SCAN", "program": "our DFT code", "energy_above_hull_meV_per_atom": 0, "magnetic_order": "none"}, "notes_on_the_results": {"notes": ["By Löwdin's projections in our DFT code, Au's d orbitals hold 9.62 electrons, and dxy + dx²−y² − (dxz + dyz)/2 − dz² is −0.01, with z along the axis of Vzz. These counts move charge from anions to cations, so they compare only between sites with like neighbours, and to about 0.03 electron. A positive imbalance makes Vzz more positive, but uneven p orbitals, which aren't counted, often outweigh it.", "The gradient at Pd is what is left of large parts that cancel. In our repeats of gradients over 0.3 × 10²¹ V/m² that passed our other checks, our DFT code's and VASP's sizes differed by over a quarter at 3 of 36 sites of Pd.", "The gradient at Au is less sure than the known error says. Those of linear gold(I) were 11 to 38% too small, and those of square-planar gold(III) up to 1.9 mm/s off, most of all where the measured one is near zero.", "At Ba, Pd, Sn1 and Sn2, a coarser mesh of k-points may change the gradient by up to a quarter, or by 0.04 × 10²¹ V/m² where it is small."]}, "run_times": {"this_property": ["Our DFT code, r²SCAN single point with electric field gradients (10 atoms, 1,568 k-points): 2.0 min on 4 vCPUs (Intel Xeon).", "Our DFT code, r²SCAN single point with electric field gradients on a coarser k-mesh as a check (10 atoms, 726 k-points): 33 s on 4 vCPUs (Intel Xeon).", "Our DFT code, r²SCAN single point (10 atoms, 384 k-points): 37 s on 4 vCPUs (AMD EPYC).", "Together these used 13 vCPU-minutes."]}}